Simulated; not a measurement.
{"formula": "InAlP2", "space_group": "P-4m2", "property": "a dopant's or impurity's charge states, levels and formation energy", "of": {"defect": "Cr on Al's site"}, "series": ["Guests on Al's site in InAlP2 (P-4m2)", "Cr on Al's site in different crystals"], "results": {"r²SCAN": {"method": {"name": "r²SCAN supercell at one k-point, searched from several starting structures in PBEsol, corrected for its size, and set against HSE06's band edges, with the energies of the states that are stable or nearly so from a larger supercell of 96 atoms", "program": "VASP 6.6.1 for the supercells and the alignment of the band edges, and our DFT code for the host's permittivities, gap in HSE06 and competing phases, with our own scripts for the search, the relaxations and the size correction", "known_error": "As it's run here, against 45 measured levels of 3d metals on a site (19 in Si or Ge), this method was 0.21 eV off on average, or 17% of the gap (101% at worst), and mostly too high, where guessing mid-gap is 24% off. Any that it didn't find in the gap (8) count as at its edge. That missed our pass mark, since it often mistook the change from one guest to another. As it's run here, 30 levels of 3d metals were 0.19 eV from measured ones on average, or 22% of their mean depth, and mostly too high. Any that it didn't find in the gap (1) count as at its edge. The tests of the method as it's run here weren't blind: the calculation, and our rules for which values count, were refined after results on those cases had been seen, though nothing was fitted to them. With earlier builds and no larger supercell, a blind test passed our mark on 28 levels of Ti to Cu, nearly all in tetrahedral semiconductors, whose depths were 0.18 eV from measured ones on average (21% of the mean depth), though both in gaps of over 3.5 eV were 0.8 eV too high. Formation energies were checked only for 8 interstitial 3d metals in Si, and were 0.43 eV (16%) from measured ones on average, and mostly too low.", "formation_energies": "They are VASP's, all lowered by 0.01 eV, which is our DFT code's difference from it on single points at a charge of 0, each with its own elements. That is because VASP's PAW files here are lighter."}, "values": {"host_band_gap_in_HSE06_eV": 2.27, "stable_charges": [1, 0, -1, -2], "transition_levels": [{"charges": "+1/0", "above_valence_band_eV": 0.49, "below_conduction_band_eV": 1.78}, {"charges": "0/-1", "above_valence_band_eV": 1.17, "below_conduction_band_eV": 1.09}, {"charges": "-1/-2", "above_valence_band_eV": 2.18, "below_conduction_band_eV": 0.09}], "formation_energy_with_fermi_level_at_valence_band_top_eV": {"+2": 1.53, "+1": 0.91, "0": 1.4, "-1": 2.57, "-2": 4.75}, "formation_energy_with_fermi_level_in_mid_gap_eV": 1.4, "growth_for_these_energies": {"favours_the_defect": "most", "chemical_potentials_from_elements_at_0_K_eV": {"Cr": -1.01, "Al": -1.35}, "in_equilibrium_with": ["the phases into which the crystal would decompose, in its place", "solid CrP from the Materials Project", "solid AlP from the Materials Project"]}, "unpaired_electrons": {"+1": 2, "0": 3, "-1": 4, "-2": 5}}, "bader_charges": {"method": "Bader's partition of r²SCAN's density in our DFT code, on VASP's structures and spins, in units of e. They are usually much smaller than formal charges.", "by_the_cell's_charge": {"+1": {"guest": 1.14, "atom_that_it_replaces": 2.2, "nearest_neighbours": [{"element": "P", "count": 4, "mean_charge": -1.23, "in_the_perfect_crystal": -1.58}]}, "0": {"guest": 1.13, "atom_that_it_replaces": 2.2, "nearest_neighbours": [{"element": "P", "count": 4, "mean_charge": -1.31, "in_the_perfect_crystal": -1.58}]}, "−1": {"guest": 1.03, "atom_that_it_replaces": 2.2, "nearest_neighbours": [{"element": "P", "count": 4, "mean_charge": -1.39, "in_the_perfect_crystal": -1.58}]}, "−2": {"guest": 0.84, "atom_that_it_replaces": 2.2, "nearest_neighbours": [{"element": "P", "count": 4, "mean_charge": -1.42, "in_the_perfect_crystal": -1.58}]}}}, "second_code": {"method": "Our DFT code repeated the stable states in r²SCAN as single points on VASP's structures and spins, with its own PAW files and its own energies of the elements. It then searched each for a lower electronic state, with the spin free and the atoms held. The structures, the band edges, any change in a larger supercell and any hydrogen-like estimate are taken from the first calculation, so those aren't checked.", "levels_above_valence_band": {"(+1/0)": {"VASP_eV": 0.49, "dft_eV": 0.5, "difference_as_percent_of_the_gap": 0.7}, "(0/−1)": {"VASP_eV": 1.17, "dft_eV": 1.19, "difference_as_percent_of_the_gap": 0.6}, "(−1/−2)": {"VASP_eV": 2.18, "dft_eV": 2.19, "difference_as_percent_of_the_gap": 0.5}}, "formation_energy_from_the_elements_in_mid_gap": {"VASP_eV": 1.74, "dft_eV": 1.74, "difference_as_percent": -0.4}, "search_by_charge": {"+1": "It found no state more than 0.05 eV lower.", "0": "It found no state more than 0.05 eV lower.", "−1": "It found no state more than 0.05 eV lower.", "−2": "It found no state more than 0.05 eV lower."}}}, "HSE06": {"method": {"name": "HSE06 supercell at one k-point, with the atoms relaxed from where r²SCAN left them after a search in PBEsol, and corrected for its size, with r²SCAN's changes of energy in a larger supercell of 96 atoms", "program": "Our DFT code, after the semilocal runs in VASP 6.6.1, with our own scripts for the search, the relaxations and the size correction", "known_error": "As it's run here, against 45 measured levels of 3d metals on a site (19 in Si or Ge), this method was 0.18 eV off on average, or 16% of the gap (101% at worst), where guessing mid-gap is 24% off. Any that it didn't find in the gap (7) count as at its edge. That missed our pass mark, since it often mistook the change from one guest to another. As it's run here, 30 levels of 3d metals were 0.18 eV from measured ones on average, or 21% of their mean depth. Any that it didn't find in the gap (5) count as at its edge. The tests of the method as it's run here weren't blind: the calculation, and our rules for which values count, were refined after results on those cases had been seen, though nothing was fitted to them."}, "values": {"host_band_gap_eV": 2.27, "stable_charges": [1, 0, -1, -2], "transition_levels": [{"charges": "+1/0", "above_valence_band_eV": 0.15, "below_conduction_band_eV": 2.11}, {"charges": "0/-1", "above_valence_band_eV": 0.88, "below_conduction_band_eV": 1.39}, {"charges": "-1/-2", "above_valence_band_eV": 2.25, "below_conduction_band_eV": 0.02}], "capture_of_a_carrier": {"charge_before": 0, "captures": "electron", "zero_phonon_line_eV": 1.39, "relaxation_energy_eV": 0.23, "mean_phonon_energy_meV": 37, "huang_rhys_factor": 6.3, "classical_barrier_to_nonradiative_capture_eV": 1.47, "emission_peak_if_radiative_eV": 1.16, "emission_width_at_300_K_eV": 0.28}}}, "DD-RSH-CAM": {"method": {"name": "DD-RSH-CAM supercell at one k-point, with the atoms relaxed from where r²SCAN left them after a search in PBEsol, and corrected for its size, with r²SCAN's changes of energy in a larger supercell of 96 atoms", "program": "Our DFT code, after the semilocal runs in VASP 6.6.1, with our own scripts for the search, the relaxations and the size correction", "known_error": "As it's run here, against 42 measured levels of 3d metals on a site (19 in Si or Ge), this method was 0.23 eV off on average, or 19% of the gap (89% at worst), where guessing mid-gap is 24% off. Any that it didn't find in the gap (7) count as at its edge. That missed our pass mark, since it often mistook the change from one guest to another. It gave no value for 3 more. As it's run here, 27 levels of 3d metals were 0.44 eV from measured ones on average, or 51% of their mean depth. We count that as a miss. Any that it didn't find in the gap (7) count as at its edge. It gave no value for 3 more, which may be the harder ones. The tests of the method as it's run here weren't blind: the calculation, and our rules for which values count, were refined after results on those cases had been seen, though nothing was fitted to them."}, "values": {"host_band_gap_eV": 2.38, "stable_charges": [0, -1], "transition_levels": [{"charges": "0/-1", "above_valence_band_eV": 0.66, "below_conduction_band_eV": 1.72}], "capture_of_a_carrier": {"charge_before": 0, "captures": "electron", "zero_phonon_line_eV": 1.72, "relaxation_energy_eV": 0.26, "mean_phonon_energy_meV": 37, "huang_rhys_factor": 7.1, "classical_barrier_to_nonradiative_capture_eV": 2.02, "emission_peak_if_radiative_eV": 1.45, "emission_width_at_300_K_eV": 0.3}}}}, "formation_energy_from_the_elements_in_mid_gap": {"about": "The guest comes from its element at 0 K, and any atom that it replaces returns to its own, so no compound limits their chemical potentials. The Fermi level is in the middle of HSE06's gap, and each method has its own lowest charge there. The elements have r²SCAN's structures and magnetic orders in each method, but for weak moments and moves worth under 0.05 eV, and any change that r²SCAN found in a larger supercell is added in each. Unless it's noted otherwise, the r²SCAN and rev-vdW-DF2 values are VASP's, shifted by our DFT code's difference from it on single points in r²SCAN. The HSE06 value comes from the same code and supercells as its levels, with no dispersion forces. The rev-vdW-DF2 value comes from single points in VASP on r²SCAN's structures and spins, at each charge within 0.5 eV of the lowest in r²SCAN. HSE06's and rev-vdW-DF2's formation energies haven't been checked against measurements. The charge in mid-gap is 0 in r²SCAN, −1 in HSE06, 0 in rev-vdW-DF2. HSE06's value rests on elemental Cr, and a hybrid is poorly suited to a magnetic metal.", "r²SCAN": {"program": "VASP, shifted towards our DFT code", "charge": 0, "energy_eV": 1.74}, "HSE06": {"program": "our DFT code", "charge": -1, "energy_eV": 1.45, "by_charge_with_fermi_level_at_valence_band_top_eV": {"+1": 1.55, "0": 1.7, "−1": 2.58, "−2": 4.83}}, "rev-vdW-DF2": {"program": "VASP, shifted towards our DFT code", "charge": 0, "energy_eV": 2.03}, "agreement": {"on_the_sign": "they agree", "spread_eV": 0.58, "spread_as_percent_of_the_mean_size": 33}}, "explaining_quantities": {"about": "These are for the first supercell, and the charges that came out stable, except those whose energy is only an estimate. Each functional relaxes from the last one's structure, and stops once it's predicted to gain under 8 meV more (16 in r²SCAN, after its first step), so distances may be a few hundredths of an Å off its own minimum, or still the last one's. One k-point can split bonds that should be equal, by as much as 6% for a soft centre in a narrow gap, and so a splitting of that size doesn't show a real distortion. A guest's move off its site may be false too. Orbitals are Kohn–Sham ones at the supercell's one k-point, which misses the band edges, and count from that functional's own valence-band top with no correction for the cell's charge, so they aren't transition levels. The nearest atoms needn't all be bonded.", "host_band_edges_on_r²SCAN's_structure_with_the_mean_potentials_aligned": {"r²SCAN": {"valence_band_top_eV": 0.0, "conduction_band_bottom_eV": 1.92}, "HSE06": {"valence_band_top_eV": -0.27, "conduction_band_bottom_eV": 2.0}}, "host_static_permittivity_in_r²SCAN_principal_values": [10.9, 10.9, 11.0], "r²SCAN": {"moments_and_shares": "within VASP's atomic spheres", "nearest_atoms_of_the_replaced_atom_Å": {"P": [2.39, 2.39, 2.39, 2.39]}, "by_charge": {"+1": {"nearest_atoms_Å": {"P": [2.32, 2.33, 2.33, 2.33]}, "guest_off_its_site_Å": 0.01, "largest_move_of_a_host_atom_Å": 0.08, "the_cell's_moment_μB": 2, "moment_on_the_guest_μB": 2.32, "highest_filled_orbital": {"eV": -0.32, "percent_on_the_guest": 14}, "lowest_empty_orbital": {"eV": 0.61, "percent_on_the_guest": 58}}, "0": {"nearest_atoms_Å": {"P": [2.37, 2.37, 2.39, 2.39]}, "guest_off_its_site_Å": 0.13, "largest_move_of_a_host_atom_Å": 0.12, "the_cell's_moment_μB": 3, "moment_on_the_guest_μB": 2.78, "highest_filled_orbital": {"eV": 0.26, "percent_on_the_guest": 50}, "lowest_empty_orbital": {"eV": 0.91, "percent_on_the_guest": 64}}, "-1": {"nearest_atoms_Å": {"P": [2.42, 2.42, 2.42, 2.42]}, "guest_off_its_site_Å": 0.02, "largest_move_of_a_host_atom_Å": 0.11, "the_cell's_moment_μB": 4, "moment_on_the_guest_μB": 3.21, "highest_filled_orbital": {"eV": 0.82, "percent_on_the_guest": 66}, "lowest_empty_orbital": {"eV": 1.48, "percent_on_the_guest": 68}}, "-2": {"nearest_atoms_Å": {"P": [2.43, 2.43, 2.43, 2.43]}, "guest_off_its_site_Å": 0.02, "largest_move_of_a_host_atom_Å": 0.06, "the_cell's_moment_μB": 5, "moment_on_the_guest_μB": 3.48, "highest_filled_orbital": {"eV": 1.57, "percent_on_the_guest": 71}, "lowest_empty_orbital": {"eV": 2.26, "percent_on_the_guest": 1}}}}, "HSE06": {"moments_and_shares": "Hirshfeld's and Voronoi's, in our DFT code", "nearest_atoms_of_the_replaced_atom_Å": {"P": [2.39, 2.39, 2.39, 2.39]}, "by_charge": {"+1": {"nearest_atoms_Å": {"P": [2.34, 2.34, 2.34, 2.35]}, "guest_off_its_site_Å": 0.01, "largest_move_of_a_host_atom_Å": 0.06, "the_cell's_moment_μB": 2, "moment_on_the_guest_μB": 2.79, "highest_filled_orbital": {"eV": -0.38, "percent_on_the_guest": 2}, "lowest_empty_orbital": {"eV": 0.9, "percent_on_the_guest": 37}}, "0": {"nearest_atoms_Å": {"P": [2.39, 2.39, 2.41, 2.41]}, "guest_off_its_site_Å": 0.13, "largest_move_of_a_host_atom_Å": 0.13, "the_cell's_moment_μB": 3, "moment_on_the_guest_μB": 3.15, "highest_filled_orbital": {"eV": -0.05, "percent_on_the_guest": 18}, "lowest_empty_orbital": {"eV": 1.31, "percent_on_the_guest": 46}}, "-1": {"nearest_atoms_Å": {"P": [2.44, 2.44, 2.45, 2.45]}, "guest_off_its_site_Å": 0.01, "largest_move_of_a_host_atom_Å": 0.12, "the_cell's_moment_μB": 4, "moment_on_the_guest_μB": 3.63, "highest_filled_orbital": {"eV": 0.4, "percent_on_the_guest": 32}, "lowest_empty_orbital": {"eV": 2.22, "percent_on_the_guest": 50}}, "-2": {"nearest_atoms_Å": {"P": [2.45, 2.45, 2.45, 2.45]}, "guest_off_its_site_Å": 0.02, "largest_move_of_a_host_atom_Å": 0.08, "the_cell's_moment_μB": 5, "moment_on_the_guest_μB": 4.1, "highest_filled_orbital": {"eV": 1.43, "percent_on_the_guest": 52}, "lowest_empty_orbital": {"eV": 2.65, "percent_on_the_guest": 2}}}}, "DD-RSH-CAM": {"moments_and_shares": "Hirshfeld's and Voronoi's, in our DFT code", "nearest_atoms_of_the_replaced_atom_Å": {"P": [2.39, 2.39, 2.39, 2.39]}, "by_charge": {"0": {"nearest_atoms_Å": {"P": [2.41, 2.41, 2.43, 2.43]}, "guest_off_its_site_Å": 0.15, "largest_move_of_a_host_atom_Å": 0.15, "the_cell's_moment_μB": 3, "moment_on_the_guest_μB": 3.31, "highest_filled_orbital": {"eV": -0.23, "percent_on_the_guest": 7}, "lowest_empty_orbital": {"eV": 1.49, "percent_on_the_guest": 46}}, "-1": {"nearest_atoms_Å": {"P": [2.47, 2.47, 2.48, 2.48]}, "guest_off_its_site_Å": 0.01, "largest_move_of_a_host_atom_Å": 0.14, "the_cell's_moment_μB": 4, "moment_on_the_guest_μB": 3.73, "highest_filled_orbital": {"eV": 0.11, "percent_on_the_guest": 16}, "lowest_empty_orbital": {"eV": 2.69, "percent_on_the_guest": 14}}}}}, "structure": {"host": {"relaxed_in": "r²SCAN", "relaxed_by": "our DFT code", "cell": {"a": 4.016, "c": 5.694}, "sites": [["In", "1a", 0, 0, 0], ["Al", "1c", 0.5, 0.5, 0.5], ["P", "2g", 0, 0.5, 0.2724]], "starting_structure": "a calculated one, made by putting other elements into a structure from the Materials Project or the Crystallography Open Database and relaxing it with the learned potential PET-OMat"}, "defect_in_r²SCAN": {"supercell_vectors_Å": [[-4.016, -8.033, -5.694], [4.016, -8.033, 5.694], [-8.033, 4.016, 5.694]], "the_16_nearest_atoms_from_the_guest_by_charge_Å": {"+1": [["P", 1.96, 0.01, -1.25], ["P", -1.96, 0.01, -1.25], ["P", -0.01, -1.97, 1.24], ["P", -0.01, 1.98, 1.24], ["In", 2.02, -1.99, 2.83], ["In", 2.02, 1.99, 2.83], ["In", 2.0, -2.02, -2.84], ["In", -1.99, -2.02, -2.86], ["In", -2.03, -2.0, 2.84], ["In", -2.02, 2.0, 2.85], ["Al", 4.03, 0.0, 0.02], ["Al", -4.03, 0.01, 0.03], ["In", 2.0, 2.03, -2.84], ["In", -1.99, 2.03, -2.86], ["Al", 0.0, -4.04, -0.04], ["Al", 0.01, 4.04, -0.04]], "0": [["P", 2.1, 0.01, -1.09], ["P", -2.1, 0.0, -1.1], ["P", -0.01, -1.96, 1.37], ["P", 0.0, 1.96, 1.37], ["In", 2.02, -1.99, -2.67], ["In", -2.01, 2.0, -2.69], ["In", -2.02, -2.0, -2.69], ["In", 2.03, 2.01, -2.68], ["Al", -0.01, 4.02, 0.12], ["Al", 0.01, -4.02, 0.12], ["In", 2.01, 1.99, 2.94], ["In", 2.01, -2.0, 2.93], ["In", -2.0, 1.99, 2.95], ["In", -2.0, -2.0, 2.95], ["Al", -4.1, 0.0, 0.15], ["Al", 4.12, 0.0, 0.14]], "-1": [["P", 2.09, 0.01, -1.21], ["P", -2.09, 0.01, -1.22], ["P", -0.01, 2.08, 1.24], ["P", 0.0, -2.08, 1.24], ["In", 2.03, -1.98, -2.76], ["In", -2.03, -1.97, -2.78], ["In", 2.03, 1.99, -2.77], ["In", -2.02, 1.99, -2.78], ["In", 1.97, 2.02, 2.8], ["In", 1.99, -2.02, 2.8], ["In", -1.99, 2.01, 2.81], ["In", -1.98, -2.02, 2.81], ["Al", 0.01, -4.07, 0.02], ["Al", -0.02, 4.08, 0.02], ["Al", -4.08, 0.01, 0.01], ["Al", 4.1, 0.0, 0.0]], "-2": [["P", 2.07, 0.0, -1.27], ["P", -2.06, 0.0, -1.28], ["P", 0.0, 2.05, 1.31], ["P", 0.01, -2.04, 1.31], ["In", 2.03, 1.97, -2.8], ["In", 2.04, -1.97, -2.8], ["In", -2.04, -1.97, -2.8], ["In", -2.04, 1.97, -2.8], ["In", -1.96, -2.02, 2.85], ["In", -1.97, 2.03, 2.84], ["Al", 0.01, -4.01, 0.06], ["Al", -0.02, 4.01, 0.06], ["In", 1.97, -2.04, 2.85], ["In", 1.97, 2.05, 2.85], ["Al", -4.02, 0.0, -0.02], ["Al", 4.04, 0.01, -0.01]]}}}, "notes": {"on all the methods": ["Charges from +3 to −3 were calculated, in a supercell of 48 atoms whose images lie 10.6 Å apart. There, at one mean-value k-point, away from Γ, VASP relaxed 60 defect structures with PBEsol, and then, with r²SCAN, the best at each charge that the defect held. A relaxation stops, often at its first step in the second functional, once it is predicted to gain under 4 meV more in the first or 8 meV in the second (16 after its first step), and that gain is counted. One that runs out of steps may have up to 50 meV left. The size correction (after Kumagai and Oba) uses a static permittivity of 10.9 to 11.0 by axis. Of the structures in PBEsol, 24 began from random distortions, at charges of +1, 0, −1 and −2. Where PBEsol left other forms near the best there, the lowest few were relaxed in r²SCAN too. That stage found no clearly lower state that is counted.", "Only the nearest neighbours are listed, so longer bonds may be left out.", "Every value leaves out spin–orbit coupling, which in r²SCAN narrows the host's gap by 0.05 eV (3%).", "The host was relaxed with its symmetry kept. On a coarser k-mesh that both codes took, VASP's gap with the supercell's PAW files differs from our DFT code's in HSE06 by +0.003 eV (+0.1%), and in DD-RSH-CAM by +0.011 eV (+0.5%).", "DD-RSH-CAM's share of exact exchange comes from the electronic permittivity in r²SCAN, and wasn't made self-consistent. Fitted to the screening in the random-phase approximation on r²SCAN's bands, its inverse range is 1.22 Å⁻¹.", "The search can still miss a lower structure. In 91 settled defects of a random sample, twelve further random starting structures at each charge that they held lowered the least energy at some Fermi level by over 0.1 eV in 11, in r²SCAN's first supercell. The median of those falls was 0.4 eV (17% of the gap), and the largest 1.9 eV. Counting unstable charges too, 27 of 424 states fell by over 0.1 eV. This record's values include no such further random structures.", "To scale any error here, 0.1 eV is 4.4% of this crystal's gap in HSE06. The tests and other runs of ours that the methods' notes cite mostly used earlier builds of the programs."], "on r²SCAN": ["Aligned by the mean electrostatic potential, HSE06's valence-band top lies 0.27 eV below r²SCAN's, and its conduction-band bottom 0.08 eV above r²SCAN's, whose gap is 1.92 eV with the supercell's settings. Unless it is said below, a deep level stays put while those edges move, so its depth changes by that edge's shift.", "With r²SCAN, VASP also relaxed the states that are stable or nearly so in a larger supercell, of 96 atoms whose images lie 13.9 Å apart, and corrected them likewise. That changed their energies by +0.03 eV at +1, −0.02 eV at 0, −0.09 eV at −1 and −0.12 eV at −2. The results include those changes, while the structures and the relaxation that follows a capture are the first cell's. Any other charge takes the change of the nearest one that was repeated. Counting from the valence-band top, the first cell alone gave (+1/0) at 0.53 eV; (0/−1) at 1.24 eV; (−1/−2) at 2.20 eV.", "At a charge of +1, with two unpaired electrons and 82% of the atoms' spin on one Cr, it has 4 P at 2.33 Å, where Al had 4 P at 2.39 Å. At a charge of 0, with three unpaired electrons and 88% of the atoms' spin on one Cr, it has 4 P at 2.37 to 2.39 Å, where Al had 4 P at 2.39 Å. At a charge of −1, with four unpaired electrons and 91% of the atoms' spin on one Cr, it has 4 P at 2.42 Å, where Al had 4 P at 2.39 Å. At a charge of −2, with five unpaired electrons and 89% of the atoms' spin on one Cr, it has 4 P at 2.43 Å, where Al had 4 P at 2.39 Å.", "These energies put the crystal 14 meV per atom above its competing phases of other formulas, which is within the functional's error, so it is taken as level with them, which narrows the chemical potentials' range or fixes them.", "The atoms then move, by 1.9 amu^½ Å in mass-weighted distance, and give 0.19 eV to phonons, so the emission peaks at 0.98 eV. Of that relaxation, 0.05 eV is the correction for the cell's size, mostly for the ions' polarisation beyond it. The motion and its forces are only those within the cell. By the forces that set off that motion, the phonons' mean energy is 34 meV, and so the Huang–Rhys factor is 5.7. That makes the band 0.19 eV wide at half its height in the cold, and 0.25 eV at 300 K. The two states' parabolas cross 1.3 eV up, which is the classical barrier to capture without light. Any error in HSE06's gap passes into these energies. Stiff modes rule the phonons' mean energy, so the Huang–Rhys factor is a lower bound. This isn't the light of a transition within Cr's own d or f shells, which wasn't calculated. In our tests of an earlier version of this method in GaN, emission peaks were 0.15 to 0.9 eV too low, or 4 to 26% of its gap.", "Where Cr has a partly filled d or f shell, its levels are less sure, since r²SCAN misplaces such a shell. That near the conduction-band bottom, and at so high a charge, (−1/−2) may not lie in the gap at all, given the error of the correction for the cell's size.", "With the Fermi level at the valence-band top, the formation energy is 2.49 eV at a charge of +3. By these runs that charge is never stable, and in a larger cell the defect may not keep it.", "No formation energy is given at a charge of −3, where the spin that lay lowest in PBEsol had some of its charge in a band, so that the one that was kept may be an excited state.", "At a charge of +2, where it isn't stable, the last carriers may be the band's own, which only so small a cell holds near the defect.", "The chemical potentials rest on energies at 0 K in r²SCAN, by our DFT code, of the elements, the host and any competing phases, each relaxed within its symmetry and searched for lower magnetic states in small cells. Those phases were picked from lists of known and predicted crystals by earlier calculations and learned potentials' estimates, so one may have been missed. Unmeasured cells that seem to be only the host with a little of the guest weren't counted.", "The formation energy depends only on the difference between the two chemical potentials, and other pairs may give the same."], "on HSE06": ["Our DFT code then relaxed the perfect cell and nine of the defect's structures in HSE06, on the same lattice. The perfect cell's atoms hardly moved. The valence-band top and the gap of 2.27 eV are HSE06's by our DFT code for the crystal's own cell, whose atoms were relaxed likewise, but on a k-mesh and with its symmetry kept. That hardly changed the gap.", "At each structure's end our DFT code searched for a lower electronic state, with the net spin free. The atoms were held in that search, so it can miss a state that is lower only once they have moved. At a charge of +3 it found a state 0.43 eV lower, with a net moment of 0.0 μB, which isn't counted, since a carrier is in a band or a wide orbital there, which gains too much by exchange with itself in so small a cell.", "With r²SCAN, VASP also relaxed the states that are stable or nearly so in a larger supercell, of 96 atoms whose images lie 13.9 Å apart, and corrected them likewise. That changed their energies by +0.03 eV at +1, −0.02 eV at 0, −0.09 eV at −1 and −0.12 eV at −2. HSE06 wasn't run in that cell, and its energies at those charges are given the same changes. Any other charge takes the change of the nearest one that was repeated.", "As the Fermi level rises through the gap, the defect's charge goes from +1 to 0, then −1, then −2. (+1/0) lies 0.15 eV above the valence-band top and 2.11 eV below the conduction-band bottom. (0/−1) lies 0.88 eV above the valence-band top and 1.39 eV below the conduction-band bottom. (−1/−2) lies 2.25 eV above the valence-band top and 0.02 eV below the conduction-band bottom.", "At a charge of +1, with two unpaired electrons and 78% of the atoms' spin on one Cr, it has 4 P at 2.34 Å, where Al had 4 P at 2.39 Å. At a charge of 0, with three unpaired electrons and 91% of the atoms' spin on one Cr, it has 4 P at 2.40 Å, where Al had 4 P at 2.39 Å. At a charge of −1, with four unpaired electrons and 91% of the atoms' spin on one Cr, it has 4 P at 2.45 Å, where Al had 4 P at 2.39 Å. At a charge of −2, with five unpaired electrons and 82% of the atoms' spin on one Cr, it has 4 P at 2.45 Å, where Al had 4 P at 2.39 Å.", "In HSE06 some of the charge is in a band at a charge of −3, so that state is left out.", "The defect's own relaxation in HSE06 gained 0.03 eV at +3, 0.04 eV at +2, 0.01 eV at +1, 0.01 eV at 0, 0.02 eV at −1 and 0.02 eV at −2.", "At a charge of 0 the defect can capture an electron from the conduction-band bottom, which frees 1.39 eV. The atoms then move, by 1.9 amu^½ Å in mass-weighted distance, and give 0.23 eV to phonons, so the emission peaks at 1.16 eV. Of that relaxation, 0.06 eV is the correction for the cell's size, mostly for the ions' polarisation beyond it. The motion and its forces are only those within the cell. By the forces that set off that motion, the phonons' mean energy is 37 meV, and so the Huang–Rhys factor is 6.3. That makes the band 0.22 eV wide at half its height in the cold, and 0.28 eV at 300 K. The two states' parabolas cross 1.5 eV up, which is the classical barrier to capture without light. Any error in HSE06's gap passes into these energies. Stiff modes rule the phonons' mean energy, so the Huang–Rhys factor is a lower bound. This isn't the light of a transition within Cr's own d or f shells, which wasn't calculated. This hybrid's light, as it's calculated here, wasn't checked against measurement.", "Where Cr has a partly filled d or f shell, its levels are less sure, since its starting structures and spins come from semilocal functionals, and a hybrid too can misplace such a shell. That near the conduction-band bottom, and at so high a charge, (−1/−2) may not lie in the gap at all, given the error of the correction for the cell's size."], "on DD-RSH-CAM": ["Our DFT code then relaxed the perfect cell and nine of the defect's structures in DD-RSH-CAM, on the same lattice. The perfect cell's atoms moved by up to 0.01 Å, which gained 0.00 eV, and the defect's structures were given the same moves beforehand. The valence-band top and the gap of 2.38 eV are DD-RSH-CAM's by our DFT code for the crystal's own cell, whose atoms were relaxed likewise, but on a k-mesh and with its symmetry kept. That hardly changed the gap. DD-RSH-CAM's share of exact exchange falls from 100% at short range to 12% at long range, which is the inverse of the crystal's electronic permittivity, and is half way between at 0.4 Å.", "At each structure's end our DFT code searched for a lower electronic state, with the net spin free. The atoms were held in that search, so it can miss a state that is lower only once they have moved. At a charge of +3 it found a state 1.61 eV lower, with a net moment of 0.0 μB, which isn't counted, since a carrier is in a band or a wide orbital there, which gains too much by exchange with itself in so small a cell.", "With r²SCAN, VASP also relaxed the states that are stable or nearly so in a larger supercell, of 96 atoms whose images lie 13.9 Å apart, and corrected them likewise. That changed their energies by +0.03 eV at +1, −0.02 eV at 0, −0.09 eV at −1 and −0.12 eV at −2. DD-RSH-CAM wasn't run in that cell, and its energies at those charges are given the same changes. Any other charge takes the change of the nearest one that was repeated.", "As the Fermi level rises through the gap, the defect's charge goes from 0 to −1. (0/−1) lies 0.66 eV above the valence-band top and 1.72 eV below the conduction-band bottom. No positive state was found to be stable in the gap (though the crossing (+1/0) lies only 0.06 eV inside the valence band).", "That puts (+1/0) 1.78 eV, (0/−1) 1.09 eV and (−1/−2) 0.09 eV below HSE06's conduction-band bottom.", "At a charge of 0, with three unpaired electrons and 89% of the atoms' spin on one Cr, it has 4 P at 2.42 Å, where Al had 4 P at 2.39 Å. At a charge of −1, with four unpaired electrons and 93% of the atoms' spin on one Cr, it has 4 P at 2.47 Å, where Al had 4 P at 2.39 Å.", "In DD-RSH-CAM some of the charge is in a band at a charge of +2 and −3, so those are left out.", "The defect's own relaxation in DD-RSH-CAM gained 0.02 eV at +3, 0.09 eV at +1, 0.04 eV at 0, 0.07 eV at −1 and 0.04 eV at −2.", "At a charge of 0 the defect can capture an electron from the conduction-band bottom, which frees 1.72 eV. The atoms then move, by 2.1 amu^½ Å in mass-weighted distance, and give 0.26 eV to phonons, so the emission peaks at 1.45 eV. Of that relaxation, 0.06 eV is the correction for the cell's size, mostly for the ions' polarisation beyond it. The motion and its forces are only those within the cell. By the forces that set off that motion, the phonons' mean energy is 37 meV, and so the Huang–Rhys factor is 7.1. That makes the band 0.23 eV wide at half its height in the cold, and 0.30 eV at 300 K. The two states' parabolas cross 2.0 eV up, which is the classical barrier to capture without light. Any error in DD-RSH-CAM's gap passes into these energies. Stiff modes rule the phonons' mean energy, so the Huang–Rhys factor is a lower bound. This isn't the light of a transition within Cr's own d or f shells, which wasn't calculated. This hybrid's light, as it's calculated here, wasn't checked against measurement.", "Where Cr has a partly filled d or f shell, its levels are less sure, since its starting structures and spins come from semilocal functionals, and a hybrid too can misplace such a shell."]}, "run_times": ["HSE06 single point, with a search for lower states, in our DFT code, 2 runs (48 atoms): 112 to 702 s each on 8 vCPUs (AMD EPYC, Intel Xeon).", "HSE06 relaxation, with a search for lower states, in our DFT code, 10 runs (48 atoms): 157 to 1,048 s each on 8 vCPUs (AMD EPYC, Intel Xeon).", "HSE06 band edges of the host in our DFT code, 2 runs (4 atoms): 9 to 10 s each on 16 vCPUs (Intel Xeon).", "HSE06 relaxation of the host's own cell in our DFT code (4 atoms): 10 s on 8 vCPUs (Intel Xeon).", "DD-RSH-CAM single point, with a search for lower states, in our DFT code, 2 runs (48 atoms): 168 to 632 s each on 8 vCPUs (AMD EPYC, Intel Xeon).", "DD-RSH-CAM relaxation, with a search for lower states, in our DFT code, 10 runs (48 atoms): 78 to 1,412 s each on 8 vCPUs (AMD EPYC, Intel Xeon).", "DD-RSH-CAM band edges of the host in our DFT code, 2 runs (4 atoms): 7 to 12 s each on 16 vCPUs (AMD EPYC, Intel Xeon).", "DD-RSH-CAM relaxation of the host's own cell in our DFT code (4 atoms): 28 s on 8 vCPUs (Intel Xeon).", "HSE06 single point of a reference in our DFT code, 2 runs (1 to 2 atoms): 7 to 29 s each on 8 vCPUs (AMD EPYC).", "r²SCAN single point, with a search for lower states, in our DFT code, 5 runs (48 atoms): 30 to 145 s each on 8 vCPUs (AMD EPYC, Intel Xeon).", "r²SCAN single point of a reference in our DFT code, 2 runs (1 to 2 atoms): 4 to 8 s each on 8 vCPUs (AMD EPYC)."]}